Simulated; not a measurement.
{"formula": "NaFe3(PO4)3", "space_group": "C2/c", "property": "altermagnetism and spin splitting", "method": {"name": "r²SCAN+U (U = 2.5 eV on Fe)", "program": "dft", "known_error": "Its classing of a given order agreed with a second analysis for all 137 antiferromagnets in our tests, so it is as sure as the calculated order and structure."}, "notes": ["These values belong to the calculated collinear order, which may well not be the real one, and another order would have others.", "The remaining notes are on the crystal's structure and ground state.", "In our tests on oxides, the gap in r²SCAN with a U missed measured ones by 0.5 eV on average, and was about as often too wide as too narrow.", "r²SCAN+U can choose the wrong magnetic order, or give one to a crystal that really has none."], "structure": {"cell": {"a": 11.592, "b": 12.354, "c": 6.477, "beta": 113.94}, "sites": [["Na", "4e", 0, 0.0008, 0.25], ["Fe", "4e", 0, 0.7152, 0.25], ["Fe", "8f", 0.2156, 0.1621, 0.6182], ["P", "4e", 0, 0.3125, 0.25], ["P", "8f", 0.2258, 0.1115, 0.1103], ["O", "8f", 0.0379, 0.2385, 0.4675], ["O", "8f", 0.1109, 0.3813, 0.2667], ["O", "8f", 0.1355, 0.3902, 0.851], ["O", "8f", 0.165, 0.0002, 0.1008], ["O", "8f", 0.1464, 0.1662, 0.8766], ["O", "8f", 0.2112, 0.1788, 0.2989]], "relaxed_in": "r²SCAN+U (U = 2.5 eV on Fe)", "starting_structure": "a measured one from the Crystallography Open Database"}, "values": {"is_altermagnet": false, "largest_spin_moment_within_a_sphere_μB": 3.99, "best_other_order_less_best_altermagnet_meV_per_magnetic_atom": -2.7}, "ground_state": {"method": "r²SCAN+U", "program": "dft", "energy_above_hull_meV_per_atom": 36, "magnetic_order": "antiferromagnetic"}, "notes_on_the_results": {"notes": ["In the calculated order, spins are parallel out to 2.95 Å, and opposed in all of the Fe1–Fe2 pairs at 3.32 Å and in none at 4.14 Å. An element's sites are numbered as they come in the structure. The real crystal's pattern can be another.", "It isn't an altermagnet, since a translation takes one spin's atoms to the other's, which makes the two spins' bands the same at every k-point. Of the orders that were searched, the best altermagnet lies 2.7 meV per Fe higher. That compares the best order of each sort on the structure and k-points of the search's rougher runs, and so leaves out what each gains by relaxing.", "The remaining notes are on the crystal's structure and ground state.", "An atom of Fe has a shortest bond of 1.94 Å, against 2.12 in the starting structure."]}}